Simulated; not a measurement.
{"formula": "PbO2", "space_group": "Pa-3", "property": "Raman spectrum", "method": {"name": "harmonic modes at Γ, from force constants by perturbation theory in r²SCAN", "program": "The DFT code, with our own scripts for the modes and their symmetries", "known_error": "In our tests on 8 metals, half of 23 measured Raman lines were met within 2.1%, but three were 13 to 15% off."}, "notes": ["Only a few kinds of bond are examined in naming a mode's motion, so it may also stretch others.", "The lines' areas aren't calculated.", "The k-points can move a metal's low modes far: in our tests a denser mesh raised one by half in one metal, and made a large imaginary one real in another.", "The vibrations are calculated without spin–orbit coupling, which can shift them with such heavy atoms."], "caution": "Some of these results are doubtful; see the notes after them.", "values": {"lines_allowed_by_symmetry": 5, "strongest_line_cm-1": null, "strongest_line_percent_of_area": null, "strongest_line_efficiency_1e-9_per_cm_per_sr": null, "total_efficiency_1e-9_per_cm_per_sr": null, "lines": [{"frequency_cm-1": 171, "symmetry": "Ag", "kinetic_energy_and_motion": "O 100%"}, {"frequency_cm-1": 238, "symmetry": "Tg", "kinetic_energy_and_motion": "O 100%"}, {"frequency_cm-1": 345, "symmetry": "Eg", "kinetic_energy_and_motion": "O 100%; stretches Pb–O"}, {"frequency_cm-1": 440, "symmetry": "Tg", "kinetic_energy_and_motion": "O 100%; stretches Pb–O"}, {"frequency_cm-1": 555, "symmetry": "Tg", "kinetic_energy_and_motion": "O 100%; stretches Pb–O"}], "optical_modes_by_where_symmetry_allows_them": {"Raman": "Ag + Eg + 3Tg", "infrared": "5Tu", "neither Raman nor infrared": "2Au + 2Eu"}}, "structure": {"cell": {"a": 5.367}, "sites": [["Pb", "4a", 0, 0, 0], ["O", "8c", 0.3369, 0.3369, 0.3369]], "relaxed_in": "r²SCAN", "starting_structure": "a calculated one from the Materials Cloud three-dimensional crystals database, as copied in the data set Massive Atomic Diversity"}, "ground_state": {"method": "r²SCAN", "program": "dft", "energy_above_hull_meV_per_atom": 35, "magnetic_order": "none"}, "notes_on_the_results": {"notes": ["In r²SCAN the crystal has no gap, so any laser would be in resonance.", "A separate calculation of its harmonic spectrum, by frozen waves, found no imaginary mode at its own wavevectors.", "The remaining notes are on the crystal's structure and ground state.", "The crystal lies 35 meV per atom above another structure of this formula, a measured one (COD 9014175) in space group P4_2/mnm.", "The ground state's bands, in r²SCAN, touch or overlap only slightly, and that functional can close a real gap."]}, "run_times": {"this_property": ["r²SCAN DFPT Γ-point phonons with their ground state (12 atoms, 9×9×9 k-mesh): 5.0 min on 16 vCPUs (AMD EPYC)."]}}